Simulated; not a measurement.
{"formula": "ScZr4Ti", "space_group": "C2/c", "property": "orbital make-up of the electronic states", "method": {"name": "r²SCAN, with Löwdin's projections of the states", "program": "our DFT code", "known_error": "In our tests on 61 crystals, our DFT code and VASP agreed within 0.05 eV on a centre and 1 point on a share nine times in ten, but another choice of orbitals often changes a share by 10 to 60% of itself, and typically moves a centre by 0.1 eV, or by 0.3 for an early metal's d and 0.7 for a metal's p."}, "notes": ["Our DFT code projects the states on free atoms' orbitals, made orthogonal by Löwdin's method, and our own script averages over energy, so counts and shares are approximate.", "A shell's centre is the mean energy of the middle 80% of its filled states, over all its element's atoms, and its marks are the means around their 10% and 90% points. Its count includes its share of the bonds, so a formally empty shell has one too.", "Energies are from the Fermi level, and states are counted down to −17 eV. A shell may have gaps between its marks, so its centre is a mean and needn't be a level. Weight in a distant band can pull a mark far out, and the centre too.", "Densities of states are of both spins, and are converged to about 5%, except beside narrow peaks and in dips. Those at the Fermi level are averaged over about 0.1 eV, so beside a steep edge they take in its tail.", "The rest of the states lies in shells that aren't named, such as most elements' outer s, or in no orbital, as between the atoms. Most metals' empty p shells aren't projected on, so their neighbours' counts and shares take in part of that weight.", "The d shell of Sc is wide enough to take in part of the neighbours' states, so its weight in the filled states and at the Fermi level can be too high."], "structure": {"cell": {"a": 7.641, "b": 13.059, "c": 5.833, "beta": 111.53}, "sites": [["Sc", "4e", 0, 0.0967, 0.25], ["Zr", "8f", 0.0922, 0.3082, 0.5476], ["Zr", "8f", 0.2056, 0.1079, 0.8559], ["Ti", "4e", 0, 0.5021, 0.25]], "relaxed_in": "r²SCAN", "starting_structure": "a calculated one from the Alexandria database"}, "values": {"filled_shells": {"Sc 3d": {"electrons_per_atom": 1.8, "centre_eV": -1.04, "lower_mark_eV": -2.3, "upper_mark_eV": -0.2}, "Zr 4d": {"electrons_per_atom": 3.2, "centre_eV": -1.26, "lower_mark_eV": -2.4, "upper_mark_eV": -0.3}, "Ti 3d": {"electrons_per_atom": 2.8, "centre_eV": -1.15, "lower_mark_eV": -2.3, "upper_mark_eV": -0.3}}, "states_at_the_fermi_level_per_eV_per_atom": 1.06, "mean_states_per_eV_per_atom_in_ranges_from_the_fermi_level": {"−1.5 to 0 eV": 1.38, "−0.3 to 0 eV": 1.25, "0 to 0.3 eV": 1.04, "0 to 1.5 eV": 1.15}, "shares_at_the_fermi_level_percent": {"Zr 4d": 58, "Sc 3d": 15, "Ti 3d": 15, "the rest": 13}, "states_at_the_fermi_level_per_eV_per_atom_of_its_element": {"Sc 3d": 0.96, "Zr 4d": 0.91, "Ti 3d": 0.93}}, "ground_state": {"method": "r²SCAN", "program": "our DFT code", "energy_above_hull_meV_per_atom": 97, "magnetic_order": "none"}, "notes_on_the_results": {"notes": ["Within 1.5 eV of the Fermi level the density of states, per eV and atom and averaged over about 0.1 eV, is highest (1.68) at −0.90 eV. Within 1.5 eV of the Fermi level it is lowest (0.88) at +0.85 eV."]}, "run_times": {"this_property": ["Our DFT code, r²SCAN single point with density of states (12 atoms, 252 k-points, 1,452-point k-mesh for the density of states): 2.3 min on 16 vCPUs (Intel Xeon)."]}}